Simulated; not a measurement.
{"film": "amorphous Ga–Zn oxide (Ga:Zn = 5:1)", "defect": "one added H", "method": "Plane-wave PAW DFT in VASP 6.6.1, with the potentials In_d, Ga_d_GW, Zn, O and H, at 450 eV, in a periodic amorphous cell of about 72 metal atoms, made self-consistent at the one k-point (¼, ¼, ¼). Each run begins with a rough one in PBEsol, which in a charged cell gives a BRMIX warning, as it starts from neutral atoms. Every run is a single point at a structure that r²SCAN relaxed in our DFT code, in a cell that a learned potential had quenched. A defect's structure is a minimum from a search about one site. It needn't be the lowest there, nor its charge the stable one. The cell has one defect for about 100 O, and a uniform background cancels any charge. Its O are matched to the perfect film's by the least movement, which also names any vacant site, and a distance from the defect is from the nearest of that site and its H. r²SCAN and LAK are meta-GGAs, and HSE06 is a screened hybrid. A hyperfine coupling, as ESR or ENDOR sees it, is between the cell's one unpaired electron and a nucleus, with the atoms at rest, scalar relativity and no spin–orbit coupling. It has an isotropic (Fermi contact) part and a dipolar one, and its principal values include both. The core's polarisation is included for O, and left out for the metals. The nuclear g-factors are 5.586 for ¹H, −0.758 for ¹⁷O, 1.231 for ¹¹⁵In, 1.344 for ⁶⁹Ga and 0.350 for ⁶⁷Zn, from PySCF's table. An atom's spin is that within its own sphere, so the atoms' spins add up to less than one, and H's small sphere holds only about 37% of a neutral H atom's. The spread is the share of the atoms over which the spin lies, by the participation ratio of their spins' sizes. The pattern's standard deviation is that in field of all the ESR lines together, resolved splittings included, from the couplings of all the cell's In, Ga and H, taken as those isotopes, over all directions, at a g of 2 and in a much greater field. It isn't one line's width, and where one nucleus gives most of it, ESR may see separate lines. In, Ga and Zn count as bonded to O within 2.65, 2.35 and 2.5 Å, and to H within 2.45, 2.2 and 2.25, and H to O within 1.3. Sites with no such form, which can be most of them, give no value. Two sites that lead to one form count once, and a quantity is over those that have it in all its methods.", "film's_making": "The film is modelled by 8 cubic, periodic and stoichiometric cells of 174 atoms, with no surface and no hydrogen of their own. A learned potential cooled each from a melt, at 10 K/ps from 1,900 to 700 K, at no pressure. r²SCAN relaxed the cells to zero pressure, though a cube keeps a shear stress of about 1 GPa, and aged them: it put a vacancy (neutral, and +2) or a proton at each O, or a hydride beside each metal atom, relaxed, undid that and relaxed again, and kept any form that was over 0.04 eV lower with no O–O or metal–metal bond. A wider search can still find lower ones. A sputtered or ALD film isn't made so, and its structure may differ.", "known_errors": "Such a form is almost never the stable one, and many sites have none. Of about 2,100, 99% lay over the mean of the two neighbouring charges in HSE06, and a neutral H atom by 1.7 to 3.2 eV. In eight small radicals in r²SCAN, each element's largest principal values were on average within 3% of those of PySCF with all electrons. In another, whose spin lies in a p orbital of O, r²SCAN's isotropic part there was 50% too large, and HSE06's 4%. At a Zn with spin in its d shell, the core's term that is left out can exceed the isotropic coupling. In six defects' cells in r²SCAN, four k-points moved the largest isotropic coupling by at most 3%, though in three the gap closed, so a larger cell, which wasn't tried, might not hold the electron so. LAK's and HSE06's values are at r²SCAN's structure, and would differ at their own. No second code has repeated a film.", "lab_check": "Against the largest principal values at ten nuclei, of interstitial Zn in ZnSe, H in CaF₂, muonium in MgO and the radicals ZnH, GaO and InO, HSE06's median miss was 5%, with eight within 30%, which passes our bars of 15% and three quarters. r²SCAN's was 5%, and LAK's 6%. But the only Ga and In among them, in GaO and InO, were 46 and 68% too small in HSE06, 30 and 44% in r²SCAN, and 10 and 12% in LAK. We found no measured coupling of a vacancy, or in a film.", "summary_of": "Hyperfine couplings", "density_g/cm³": 5.2, "cells": 5, "the standard deviation of the whole ESR pattern at charge 0 (with a neutral H atom or a hole on O), in mT": {"values": 6, "mean": {"r²SCAN": 21.1, "LAK": 21.2, "HSE06": 21.4}, "standard_deviation": {"r²SCAN": 1.0, "LAK": 1.0, "HSE06": 0.9}}, "¹H's isotropic coupling at an H that isn't a hydroxyl's at charge 0 (with a neutral H atom or a hole on O), in MHz": {"values": 6, "mean": {"r²SCAN": 1154, "LAK": 1161, "HSE06": 1175}, "standard_deviation": {"r²SCAN": 62, "LAK": 63, "HSE06": 59}}}